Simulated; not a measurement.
{"material": "amorphous Hf₆₇Si₂₈Al₅ oxynitride with 50% N", "nominal_atomic_percent": {"Al": 1.94, "Hf": 25.97, "N": 30.62, "O": 30.62, "Si": 10.85}, "how_its_cells_were_made": "The learned potential PET-MAD-S 1.6 cooled 6 melts of about 98 atoms (starting temperature 4200 to 4500 K) at 93 to 99 K/ps, with its pressure corrected to DFT's, to 45% of their starting temperature, and then to 300 K in a few ps. VASP, in r²SCAN+rVV10 without spin, then relaxed each glass's atoms and volume at 0 K. Springs kept the hot anions from pairing. So fast a quench leaves more disorder than a real glass has, and the composition may really crystallise or unmix.", "cell": "Number 2 of 6. One cell's values scatter about the glass's.", "atoms_in_the_cell": {"Al": 2, "Hf": 26, "N": 30, "O": 30, "Si": 10}, "structure": {"method": "A learned potential's quench, last relaxed in r²SCAN+rVV10 by our DFT code.", "cubic_cell_side_angstrom": 10.691, "positions_angstrom": {"Al": [[2.41, 8.92, 8.17], [2.88, 7.07, 5.95]], "Hf": [[10.67, 5.45, 5.28], [4.38, 6.71, 0.74], [3.65, 1.07, 8.98], [5.25, 8.42, 3.62], [0.91, 2.81, 7.08], [9.93, 4.49, 10.09], [7.83, 10.67, 3.62], [5.49, 8.54, 9.13], [2.1, 7.52, 3.19], [10.53, 10.03, 5.61], [8.17, 4.3, 6.79], [1.79, 1.99, 0.87], [5.31, 0.34, 1.05], [8.34, 7.11, 8.01], [10.08, 2.2, 4.28], [4.25, 3.81, 6.61], [5.41, 0.28, 5.96], [7.83, 8.28, 0.56], [5.31, 5.14, 3.5], [9.08, 1.77, 0.84], [6.97, 5.17, 10.66], [0.25, 7.33, 0.45], [2.82, 2.14, 4.06], [0.22, 10.06, 2.4], [8.09, 8.02, 5.07], [6.95, 2.38, 9.37]], "N": [[6.53, 9.51, 4.97], [9.81, 0.37, 7.91], [5.58, 4.08, 9.49], [0.14, 3.48, 0.96], [0.93, 6.14, 1.95], [4.04, 6.76, 2.78], [6.93, 1.18, 2.06], [2.45, 7.19, 7.7], [3.67, 8.28, 10.18], [3.66, 0.46, 4.99], [8.25, 8.73, 9.26], [9.57, 0.97, 2.73], [0.19, 0.86, 0.07], [8.87, 6.17, 5.96], [8.86, 0.87, 5.36], [6.4, 7.37, 7.36], [6.3, 6.72, 4.51], [8.95, 6.39, 0.17], [9.15, 8.73, 6.76], [1.3, 9.48, 4.08], [3.65, 8.44, 4.97], [3.0, 4.44, 8.22], [7.67, 2.5, 7.47], [0.87, 1.43, 5.28], [3.14, 0.28, 0.16], [9.37, 9.16, 4.0], [6.17, 7.07, 10.37], [1.63, 8.73, 1.38], [1.51, 6.57, 4.85], [8.18, 3.47, 10.69]], "O": [[10.46, 3.26, 8.66], [4.24, 9.43, 1.95], [2.46, 3.29, 5.85], [5.77, 5.24, 1.54], [6.72, 3.66, 3.3], [1.02, 9.49, 9.14], [3.17, 2.77, 10.2], [8.09, 0.9, 10.11], [4.36, 3.64, 4.5], [8.28, 5.15, 8.56], [1.62, 1.26, 8.37], [9.69, 8.85, 1.16], [1.79, 9.67, 6.58], [9.87, 3.49, 5.95], [4.08, 9.92, 8.05], [6.22, 9.65, 10.6], [1.72, 1.02, 2.6], [3.33, 5.28, 0.04], [6.28, 1.45, 4.61], [4.53, 1.89, 2.57], [4.71, 1.93, 7.31], [6.98, 8.89, 2.39], [4.24, 5.92, 6.02], [0.81, 5.05, 7.08], [0.78, 5.99, 9.53], [6.25, 4.72, 6.32], [7.32, 10.65, 7.47], [10.6, 4.2, 3.61], [2.2, 3.58, 2.5], [5.38, 1.3, 9.97]], "Si": [[0.41, 0.33, 9.15], [3.89, 4.17, 9.69], [3.03, 9.36, 0.67], [2.63, 9.8, 5.12], [1.83, 5.74, 8.22], [8.64, 9.76, 8.04], [6.06, 2.2, 3.14], [5.84, 6.35, 6.13], [0.82, 4.46, 2.21], [8.45, 1.15, 6.97]]}}, "density": {"method": "The volume that VASP's r²SCAN+rVV10 gave after the learned potential's quench.", "known_error": "It was 4% from the measured density (root mean square) in 45 oxide glasses and dense films.", "g_per_cm3": 7.98}, "thermal_conductivity": {"method": "Calculated by the harmonic theory of Allen and Feldman, in r²SCAN+rVV10 without spin, by our plane-wave PAW DFT code. That relaxed the cell's atoms again at its volume, to 0.003 eV/Å, and found its force constants by perturbation theory, at 500 eV and Γ. They were interpolated to 4×4×4 wavevectors, with the long-ranged forces of the Born charges. A mode's diffusivity sums its couplings to the others by the heat flux, and we gave that sum's delta function a Gaussian's standard deviation of 1.3 meV, which is four spacings of the lower half of the modes. The modes have Bose–Einstein statistics, and the structure is frozen at every temperature. Anharmonicity, the long free paths of sound waves, any electrons' heat and a film's interfaces are left out.", "known_error": "It usually reads low, and it failed its check on films. For about 55 bulk oxide glasses at room temperature, it gave a median 0.8 of the measured value, and 0.65 to 1.1 for eight in ten. About a quarter of those were measured as diffusivities, which we multiplied by our own heat capacities. For 19 oxide and nitride films the median was 0.8 too, but that range was 0.5 to 1.6, and it predicted the changes between one laboratory's films no better than assuming none. In–Zn and In–Ga–Zn oxides read 0.45 to 0.75, and no oxide of Hf or Zr could be checked. Other temperatures are nearly unchecked, and the cold values can be much lower still, as Si₃N₄'s was at 100 K.", "cautions": ["Some of these results are doubtful; see the notes after them."], "at_300_k_w_per_m_k": 0.713, "along_x_y_and_z_at_300_k_w_per_m_k": [0.716, 0.728, 0.696], "by_temperature_w_per_m_k": {"100 K": 0.345, "150 K": 0.472, "200 K": 0.574, "250 K": 0.653, "300 K": 0.713, "400 K": 0.793, "500 K": 0.84, "600 K": 0.869}, "notes_on_the_results": {"cautions": ["In this cell, some interpolated modes away from Γ are imaginary, and are left out."]}}, "dielectric_response": {"method": "Perturbation theory in r²SCAN+rVV10 by our DFT code, on a shifted 2×2×2 mesh, with the ions' part from the harmonic modes at Γ. One soft mode can dominate that part in a cell.", "known_error": "These weren't themselves checked against measurements. In 356 oxide cells both constants were a median 2% above those of a method in VASP, whose static constant erred by about 25% against measured oxides. That one was 1.6 to 1.8 times too high for five of nine films with much La or Zr, and only 0.4 to 0.6 of the four highest measured constants, those of Nb₂O₅, SrTa₂O₆, LaLuO₃ and a bismuth borate.", "electronic_dielectric_constant": 5.12, "static_dielectric_constant": 19.3, "mean_born_charges_e": {"Al": 3.01, "Hf": 4.75, "N": -2.99, "O": -2.49, "Si": 3.49}}, "run_times": ["r²SCAN+rVV10 relaxation, perturbation theory with a field and Allen–Feldman sums in our DFT code (98 atoms): 671 s on 16 vCPUs (AMD EPYC)."]}